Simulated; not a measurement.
{"material": "amorphous Si₀.₆Ti₀.₄O₂ on 4H-SiC", "family": "amorphous insulators on GaN and silicon carbide", "design": {"channel": "4H-SiC", "host": "Si", "guest": "Ti", "share": 0.4, "nitrogen": 0}, "what": "one cell of amorphous Si₀.₆Ti₀.₄O₂", "formula": "Ti15O74Si22", "method": "Quenched from the melt with the learned potential PET-MAD, which also gave the vibrations, and relaxed with its cell in r²SCAN (our DFT code). The gap with vibrations is from one snapshot, so its difference from the gap at rest is noisy. A gap is at Γ. It passes over one filled level for every 20 anions, and up to as many empty ones that are spread over fewer than ten atoms. The optical permittivity is from r²SCAN in VASP.", "check_against_measurements": {"summary": "Barriers for holes were compared with 18 photoemission values from three groups, mostly of simple oxides on GaN. A change of insulator within one group's values was 0.63 eV off, against 1.03 eV for predicting no change, but among the metal oxides alone it was hardly better than predicting no change. Barriers for electrons failed the same check (1.6 eV off, no better than no change), and oxynitrides, the interface's own dipole and the other properties are unchecked.", "properties": {"barrier for holes": {"bar": "missed, with an error in a change of 0.63 eV, where 0.5 was allowed and predicting no change gives 1.03", "least_change_taken_as_resolved": "0.65 eV"}}, "failed": {"barrier for electrons": "an error in a change of 1.63 eV, against a bar of 0.50 and 1.60 for predicting no change"}}, "known_limit": "Against 12 measured cases on GaN and SiC, ten of this method's conduction edges were within about 0.8 eV, as often high as low. MgO's was about 3 eV too low, and that of an oxide of Al and Ti 1.5 eV too high. So a change in the barrier for electrons between insulators was no better than predicting none.", "caveats": ["By our own rule, a cell is partly crystallised if its cations' strongest Bragg peak is over half a perfect crystal's. Glassy ones have 0.15 to 0.4 of it, and some lie between.", "The hybrid's gaps of these glasses can miss those of real films by about 2 eV either way. Silica's is 9.9 eV against a measured 8.9 (Afanas'ev and Stesmans, 2000), and MgO's barriers on GaN are 2.3 eV for holes and 0.1 for electrons, against a measured 1.2 and 2.8 (Supardan and colleagues, 2019)."], "quench_ps": 13.8, "partly_crystallised": false, "density_g_cm3": 2.543, "optical_permittivity_zz": 2.932, "gap_ev": {"r2scan": 4.014, "hse06": 5.15, "dielectric_dependent_pbe0": 6.863, "dielectric_dependent_pbe0_with_vibrations": 6.052}, "cations": {"Si": {"anions_around": 4.0, "median_bond_angstrom": 1.621}, "Ti": {"anions_around": 4.933, "median_bond_angstrom": 1.846}}, "largest_force_left_ev_angstrom": 0.025, "structure_from_learned_potential": {"lattice_angstrom": [[11.894, 0.0, 0.0], [0.0, 11.894, 0.0], [0.0, 0.0, 11.894]], "sites_fractional": [["O", 0.211, 0.7929, 0.2835], ["O", 0.1756, 0.4806, 0.4079], ["O", 0.6862, 0.0229, 0.5639], ["O", 0.4462, 0.309, 0.2315], ["Si", 0.4507, 0.0434, 0.347], ["Si", 0.7092, 0.3009, 0.5864], ["Si", 0.7035, 0.7261, 0.3684], ["Ti", 0.5225, 0.3579, 0.3835], ["O", 0.2544, 0.8444, 0.4985], ["O", 0.3927, 0.4254, 0.4379], ["O", 0.0319, 0.312, 0.649], ["Ti", 0.5971, 0.2103, 0.1935], ["O", 0.2152, 0.1859, 0.2798], ["O", 0.8342, 0.5658, 0.7633], ["O", 0.029, 0.3149, 0.3826], ["Ti", 0.6822, 0.5147, 0.735], ["Si", 0.6515, 0.4651, 0.1853], ["O", 0.0536, 0.5632, 0.6908], ["O", 0.1376, 0.9835, 0.3665], ["Si", 0.2677, 0.4249, 0.4924], ["O", 0.1146, 0.056, 0.0614], ["Si", 0.292, 0.4843, 0.9177], ["O", 0.3524, 0.952, 0.3351], ["Si", 0.5486, 0.7042, 0.558], ["O", 0.1547, 0.6503, 0.0873], ["O", 0.6024, 0.0137, 0.7759], ["Si", 0.3109, 0.7857, 0.6072], ["O", 0.462, 0.0954, 0.2173], ["O", 0.2372, 0.5569, 0.8189], ["O", 0.1955, 0.4331, 0.9981], ["O", 0.7558, 0.4049, 0.6564], ["O", 0.6756, 0.8067, 0.8139], ["O", 0.6531, 0.5683, 0.8808], ["Si", 0.8684, 0.5823, 0.2722], ["O", 0.6654, 0.2054, 0.6756], ["O", 0.602, 0.3389, 0.5124], ["O", 0.6116, 0.618, 0.6416], ["O", 0.735, 0.848, 0.4232], ["O", 0.9924, 0.4145, 0.8384], ["Ti", 0.1333, 0.9227, 0.9838], ["Ti", 0.0029, 0.1465, 0.0987], ["Ti", 0.6627, 0.7046, 0.9279], ["O", 0.6949, 0.9605, 0.9703], ["O", 0.3514, 0.8836, 0.6951], ["O", 0.8065, 0.6376, 0.3808], ["O", 0.311, 0.2144, 0.0501], ["O", 0.9805, 0.1269, 0.2442], ["O", 0.4771, 0.0872, 0.6255], ["Ti", 0.0102, 0.6612, 0.0379], ["O", 0.1613, 0.2585, 0.8324], ["Ti", 0.3479, 0.199, 0.5593], ["Si", 0.2372, 0.8911, 0.373], ["O", 0.0316, 0.826, 0.03], ["O", 0.5602, 0.9774, 0.3902], ["O", 0.0238, 0.1276, 0.4933], ["O", 0.7803, 0.511, 0.1978], ["O", 0.6996, 0.1018, 0.1416], ["Ti", 0.2568, 0.7452, 0.146], ["Si", 0.4544, 0.3268, 0.7722], ["O", 0.2602, 0.8548, 0.0393], ["Ti", 0.0908, 0.1265, 0.3526], ["Si", 0.9631, 0.5432, 0.7932], ["Si", 0.7678, 0.0107, 0.073], ["O", 0.4058, 0.3095, 0.6459], ["O", 0.6532, 0.3404, 0.1304], ["O", 0.2537, 0.4955, 0.6081], ["Ti", 0.2912, 0.2036, 0.8995], ["O", 0.9536, 0.1928, 0.8135], ["O", 0.977, 0.5183, 0.316], ["O", 0.1355, 0.4065, 0.2064], ["Ti", 0.9363, 0.0499, 0.8547], ["Si", 0.0389, 0.2977, 0.7847], ["O", 0.4117, 0.1526, 0.4205], ["O", 0.5722, 0.5465, 0.1119], ["Si", 0.4704, 0.6231, 0.0656], ["O", 0.7856, 0.7256, 0.0228], ["O", 0.3868, 0.5532, 0.9837], ["O", 0.8174, 0.2547, 0.5158], ["Si", 0.0799, 0.4303, 0.3276], ["Si", 0.1889, 0.5795, 0.6933], ["O", 0.4131, 0.7015, 0.5716], ["Si", 0.6398, 0.9224, 0.4864], ["Si", 0.698, 0.9373, 0.8354], ["Si", 0.7971, 0.7739, 0.1481], ["O", 0.0334, 0.288, 0.0565], ["O", 0.236, 0.2911, 0.5074], ["O", 0.4345, 0.1958, 0.8225], ["O", 0.82, 0.9784, 0.7903], ["Si", 0.0872, 0.4135, 0.0785], ["O", 0.6218, 0.2286, 0.3318], ["O", 0.9908, 0.5083, 0.0733], ["Ti", 0.9692, 0.2628, 0.5198], ["O", 0.5902, 0.6805, 0.428], ["O", 0.9058, 0.6941, 0.1917], ["O", 0.0592, 0.97, 0.8489], ["O", 0.2154, 0.7094, 0.6647], ["Si", 0.6096, 0.0846, 0.6586], ["O", 0.5772, 0.8382, 0.5739], ["O", 0.8167, 0.9083, 0.1488], ["O", 0.0006, 0.6343, 0.8908], ["O", 0.5627, 0.4039, 0.7716], ["Ti", 0.3418, 0.2062, 0.1985], ["O", 0.8823, 0.0714, 0.0129], ["O", 0.2687, 0.0995, 0.6454], ["Ti", 0.3666, 0.0298, 0.7357], ["O", 0.3915, 0.6759, 0.163], ["O", 0.6003, 0.4642, 0.3123], ["O", 0.3555, 0.3744, 0.8616], ["O", 0.5303, 0.7267, 0.9996], ["O", 0.693, 0.7461, 0.2324], ["O", 0.2876, 0.0512, 0.8707]]}, "structure_after_r2scan": {"lattice_angstrom": [[11.124, 0.024, -0.066], [0.024, 11.849, 0.1], [-0.066, 0.1, 12.486]], "sites_fractional": [["O", 0.2584, 0.8064, 0.2949], ["O", 0.2173, 0.4973, 0.3883], ["O", 0.6959, 0.0217, 0.5494], ["O", 0.4358, 0.2817, 0.1722], ["Si", 0.4202, 0.0615, 0.3735], ["Si", 0.7551, 0.2964, 0.601], ["Si", 0.6969, 0.7369, 0.3494], ["Ti", 0.5428, 0.3317, 0.4083], ["O", 0.2168, 0.8222, 0.5039], ["O", 0.4166, 0.4126, 0.4709], ["O", 0.0555, 0.3174, 0.6591], ["Ti", 0.5884, 0.2137, 0.1907], ["O", 0.1957, 0.1744, 0.2661], ["O", 0.8185, 0.5788, 0.7996], ["O", 0.0264, 0.3646, 0.394], ["Ti", 0.6739, 0.5045, 0.7251], ["Si", 0.6642, 0.4542, 0.2002], ["O", 0.0451, 0.5757, 0.7025], ["O", 0.0841, 0.9412, 0.3519], ["Si", 0.2775, 0.4407, 0.4948], ["O", 0.0761, 0.0432, 0.1152], ["Si", 0.3, 0.4728, 0.9213], ["O", 0.2942, 0.0011, 0.4031], ["Si", 0.5552, 0.696, 0.5411], ["O", 0.1524, 0.6659, 0.1082], ["O", 0.5936, 0.0006, 0.7441], ["Si", 0.3064, 0.7836, 0.6015], ["O", 0.4265, 0.0746, 0.2426], ["O", 0.246, 0.5297, 0.8123], ["O", 0.1977, 0.4291, 0.003], ["O", 0.7876, 0.4065, 0.6685], ["O", 0.6791, 0.8008, 0.8114], ["O", 0.6019, 0.5685, 0.843], ["Si", 0.8829, 0.6038, 0.2749], ["O", 0.7101, 0.1911, 0.6782], ["O", 0.6406, 0.323, 0.5214], ["O", 0.6161, 0.5982, 0.616], ["O", 0.7203, 0.865, 0.3898], ["O", 0.9924, 0.4192, 0.8408], ["Ti", 0.1186, 0.937, 0.0146], ["Ti", 0.9678, 0.1536, 0.1181], ["Ti", 0.6867, 0.6774, 0.8996], ["O", 0.6588, 0.9733, 0.9447], ["O", 0.3643, 0.8921, 0.6614], ["O", 0.8165, 0.6617, 0.3745], ["O", 0.2897, 0.1507, 0.0335], ["O", 0.94, 0.1467, 0.2567], ["O", 0.4889, 0.1196, 0.6146], ["Ti", 0.0045, 0.6635, 0.04], ["O", 0.1596, 0.2501, 0.841], ["Ti", 0.3426, 0.2186, 0.5673], ["Si", 0.213, 0.887, 0.389], ["O", 0.0142, 0.8302, 0.0232], ["O", 0.5223, 0.976, 0.4171], ["O", 0.067, 0.1384, 0.4698], ["O", 0.7943, 0.5124, 0.2217], ["O", 0.6515, 0.0885, 0.1238], ["Ti", 0.27, 0.7558, 0.1576], ["Si", 0.4541, 0.3163, 0.7796], ["O", 0.2596, 0.8748, 0.0636], ["Ti", 0.0758, 0.0947, 0.3347], ["Si", 0.9629, 0.5509, 0.8081], ["Si", 0.7304, 0.0101, 0.0512], ["O", 0.3768, 0.3217, 0.6694], ["O", 0.6849, 0.3304, 0.1484], ["O", 0.2438, 0.5148, 0.5976], ["Ti", 0.2925, 0.1749, 0.891], ["O", 0.9318, 0.2102, 0.8098], ["O", 0.0138, 0.5635, 0.3077], ["O", 0.1403, 0.4098, 0.207], ["Ti", 0.9206, 0.0735, 0.8676], ["Si", 0.0376, 0.3033, 0.7855], ["O", 0.4153, 0.1879, 0.4269], ["O", 0.5819, 0.5267, 0.1167], ["Si", 0.4883, 0.6153, 0.0609], ["O", 0.8031, 0.6975, 0.0176], ["O", 0.3935, 0.5533, 0.9815], ["O", 0.8674, 0.257, 0.5312], ["Si", 0.1002, 0.455, 0.3231], ["Si", 0.1913, 0.5805, 0.6997], ["O", 0.4114, 0.7028, 0.5552], ["Si", 0.6368, 0.922, 0.4798], ["Si", 0.689, 0.9339, 0.824], ["Si", 0.7834, 0.7647, 0.1292], ["O", 0.0271, 0.2862, 0.0681], ["O", 0.2195, 0.313, 0.5103], ["O", 0.4458, 0.1821, 0.8168], ["O", 0.8222, 0.9792, 0.7955], ["Si", 0.0862, 0.4121, 0.085], ["O", 0.6126, 0.212, 0.3288], ["O", 0.9861, 0.5101, 0.0738], ["Ti", 0.0281, 0.2779, 0.5173], ["O", 0.5856, 0.6816, 0.4135], ["O", 0.9065, 0.7095, 0.1873], ["O", 0.0642, 0.0185, 0.8908], ["O", 0.2315, 0.7111, 0.6881], ["Si", 0.6273, 0.088, 0.6433], ["O", 0.6049, 0.8228, 0.5661], ["O", 0.7841, 0.8998, 0.1126], ["O", 0.0162, 0.6354, 0.8991], ["O", 0.5781, 0.3778, 0.7604], ["Ti", 0.3214, 0.1756, 0.1748], ["O", 0.851, 0.0864, 0.0126], ["O", 0.2691, 0.1098, 0.6414], ["Ti", 0.3835, 0.03, 0.719], ["O", 0.4106, 0.6808, 0.149], ["O", 0.5965, 0.4384, 0.3141], ["O", 0.3734, 0.359, 0.8831], ["O", 0.5687, 0.7081, 0.9968], ["O", 0.6798, 0.7383, 0.2182], ["O", 0.2999, 0.0293, 0.844]]}, "run_times": ["r²SCAN and HSE06 on the channel's crystal in our DFT code (8 atoms): 8 s on 16 vCPUs (Intel Xeon).", "melt, quench and vibrations of the glass with PET-MAD, 6 runs (111 atoms): 844 to 1,694 s each on 4 vCPUs (AMD EPYC, Intel Xeon).", "r²SCAN relaxation of the glass in our DFT code, 6 runs (111 atoms): 128 to 650 s each on 16 vCPUs (AMD EPYC).", "levels of the glass in our DFT code, once with HSE06 and twice with dielectric-dependent PBE0, 6 runs (111 atoms): 292 to 588 s each on 16 vCPUs (AMD EPYC, Intel Xeon).", "melt and quench of the insulator on the channel with PET-MAD, 10 runs (285 atoms): 704 to 1,877 s each on 16 vCPUs (AMD EPYC, Intel Xeon).", "r²SCAN relaxation of the stack in our DFT code, 10 runs (381 atoms): 208 to 591 s each on 16 vCPUs (AMD EPYC, Intel Xeon)."]}